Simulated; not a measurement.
{"formula": "Ca5Au2Cd", "space_group": "I4/mcm", "property": "Mössbauer parameters", "of": {"nucleus": "197Au"}, "method": {"name": "r²SCAN", "program": "dft", "known_error": "Those of linear gold(I) were 11 to 38% too small, and those of square-planar gold(III) up to 1.9 mm/s off, most of all where the measured one is near zero."}, "notes": ["Spin–orbit coupling is left out, which can move the gradients at and beside Au. In our tests it moved some heavy elements' by next to nothing, and Bi's in Bi₂Se₃ by over half.", "The line was fitted to shifts from −1.47 to +2.45 mm/s, so one outside that range may be further off."], "values": {"sites": {"Au": {"isomer_shift_mm_per_s": null, "quadrupole_splitting_mm_per_s": -1.13, "Vzz_1e21_V_per_m2": -10.7, "asymmetry": 0.07, "Vzz_axis": "at right angles to c (towards a neighbouring Au)"}}}, "structure": {"cell": {"a": 8.039, "c": 14.533}, "sites": [["Ca", "4c", 0, 0, 0], ["Ca", "16l", 0.1655, 0.6655, 0.1393], ["Au", "8h", 0.3694, 0.8694, 0], ["Cd", "4a", 0, 0, 0.25]], "relaxed_in": "r²SCAN", "starting_structure": "a calculated one from the Materials Cloud three-dimensional crystals database, as copied in the data set Massive Atomic Diversity"}, "ground_state": {"method": "r²SCAN", "program": "dft", "energy_above_hull_meV_per_atom": 0, "magnetic_order": "none"}, "notes_on_the_results": {"notes": ["The parameters are for atoms at rest. Velocities are for the γ ray of 77.3 keV. The splitting has the sign of eQVzz, for the ground level's tabulated quadrupole moment Q of +547 mb (Stone, IAEA, INDC(NDS)-0833, 2021).", "At Au the isomer shift comes out as +6.97 mm/s.", "By Löwdin's projections in the DFT code, Au's d orbitals hold 9.70 electrons, and dxy + dx²−y² − (dxz + dyz)/2 − dz² is 0.00, with z along the axis of Vzz. These counts move charge from anions to cations, so they compare only between sites with like neighbours, and to about 0.03 electron. A positive imbalance makes Vzz more positive, but uneven p orbitals, which aren't counted, often outweigh it.", "The isomer shift is against a source in Pt, from the density at the nucleus by a straight line that is fitted to the measured shifts of 12 sites. It misses those by nearly a fifth of their range, so the shift isn't given as a value."]}, "run_times": {"this_property": ["r²SCAN single point with electric field gradients (16 atoms, 432 k-points): 90 s on 4 vCPUs (Intel Xeon).", "r²SCAN single point with electric field gradients on a coarser k-mesh as a check (16 atoms, 200 k-points): 34 s on 4 vCPUs (Intel Xeon).", "r²SCAN single point (16 atoms, 200 k-points): 42 s on 4 vCPUs (AMD EPYC).", "Together these used 11 vCPU-minutes."]}}